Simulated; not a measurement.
{"property": "core-level binding energies and their shifts (XPS)", "surface": "amorphous Al₂O₃ with 7.2 OH per nm²", "species": "O (oxygen atom), after a reaction on the surface. It has become HO2 (with OH from the slab, bonded to the surface's Al). Within the slab 1 Al–O bond opened.", "structure_from": "r²SCAN+rVV10 in our DFT code relaxed it, after a search with a learned potential. That search was for the whole adsorbate and met this product on the way, so other products may lie lower, and the barrier to it wasn't calculated. In that functional it lies at -1.89 eV from the clean slab and the free adsorbate.", "series": ["Core levels of the products of the adsorption of single atoms on amorphous Al₂O₃ with 7.2 OH per nm², changing the element", "Core levels of the products of the adsorption of OHx on amorphous Al₂O₃ with 7.2 OH per nm², changing the number of H", "Core levels of the products of the adsorption of O on hydroxylated amorphous oxides, changing the oxide", "Core levels of the products of the adsorption of O on hydroxylated Al₂O₃, changing its form and face", "Core levels of the products of the adsorption of O on amorphous Al₂O₃, changing how the surface is ended"], "slab": "The slab was cut from a glass that the learned potential PET-MAD-S 1.6 quenched from the melt, and that r²SCAN+rVV10 relaxed to zero stress. Its lower part is held, and carries three split water molecules. That potential placed the water, and annealed the slab, and r²SCAN+rVV10 then chose among several forms. Here its cell has 36 Al, 62 O and 14 H in all, on 1.11 nm², which makes 0.90 of the added species per nm². This is one patch of 1.1 nm² of one glass, whose sites differ from each other and from other patches'. The clean face is metastable, as a rearranged form of a slab of 111 atoms lies about 1.0 eV lower in r²SCAN+rVV10.", "definition": "A binding energy is the energy that takes one electron out of that atom's core shell, with the other electrons relaxed and the nuclei held, as in the main line of an X-ray photoelectron spectrum (XPS). It counts from the clean face's vacuum level, with the substrate's own lines held where they are on the clean face, as spectra are aligned in practice. A measured spectrum counts from the sample's Fermi level, and so lies several eV lower, so it's the distances between the lines here, the substrate's included, that compare with one. A shift is this line less the other, so that a positive one is a higher binding energy. Its initial-state part is the change in the depth of the shell's Kohn–Sham level without a hole, and its final-state part is the rest, which is negative where the hole is better screened. Satellites, multiplets and vibrations are left out.", "method": "Plane-wave PAW DFT in VASP 6.6.1, in r²SCAN, HSE06 and PBEsol, all on that one structure, with a cutoff of 450 eV, real-space projectors, Gaussian smearing of 0.05 eV, the Γ point, and the Coulomb kernel cut off across the vacuum. The PAW files are Al_GW, O and H. Each energy is the difference of two self-consistent total energies, with and without the hole (ΔSCF). The hole is spherical and has no spin, and the rest of the core is frozen. The runs have no spin. The electron leaves the slab. Our own classical correction turns the thin slab, with a hole in every cell, into a thick solid with one hole. It treats the hole as a charge in a layered dielectric (after Komsa and Pasquarello, Phys. Rev. Lett. 110, 095505, 2013), whose permittivity is the slab's own answer to a field in r²SCAN. With a hole the bands' fillings are held, with few or no empty bands, so VASP's warnings of too few bands and of their order are expected. The energy is minimised until a step gains under 3 meV, or for at most 16 steps (twice, if those still gain over 30), in PBEsol from the ground state's orbitals, and then in each other functional from the last one's. That aims at the state which grows out of the ground state, though where the hole pulls an empty level down, electrons can drift into it. Charges are Bader's, from critic2, and count the hole's own. They're only a rough guide to a shift, since a hole makes its atom's basin swell, and the border between two atoms of one element moves easily. So a species' gain of Bader electrons overstates what the hole draws from the slab, most of all where its atom is bonded to the surface. A bond here is a distance within about 0.4 Å of the sum of two covalent radii.", "scale": "The calculation gives only differences, so each functional is made to match one measured line of each element, which no shift depends on: O 1s at 539.9 eV in H2O gas (as given by Ozaki et al., 2016); Al 2p3/2 at 72.7 eV from the Fermi level in aluminium (as given by Preobrajenski et al., 2021), with HSE06 made to match r²SCAN on AlCl3 gas instead. ", "known_errors": "Our lab check was on OH, water and small molecules on oxides, half of them on TiO₂. r²SCAN missed 14 measured shifts between two lines of one element in one sample by 0.30 eV on average, or 11% of their mean size (HSE06 by 0.31 eV and PBEsol by 0.29 eV), and by 1.1 at most, and had the right sign in 14 of the 14 of 0.2 eV or more. It missed 4 distances between lines of unlike elements by 0.34 eV on average, or 0.16% (HSE06 by 0.26 eV and PBEsol by 0.53 eV), and by 0.5 at most. That met our own marks. The scale of Al is set in a metallic crystal, and carries over to other materials less well. On such scales r²SCAN's binding energies of gases were off from measurements by -0.1 to +0.1 eV for Sn, -1.2 to -0.3 eV for Ti, -1.1 to -0.3 eV for Cr, +0.3 to +0.4 eV for Fe and +0.2 to +0.9 eV for Co (at most 0.3%), and no other element was tested. A distance between such a line and another element's has that error too, and shifts between like compounds should be surer. On the molecules by which we chose the PAW files, r²SCAN's shifts differed on average from those of all-electron PySCF, whose whole core relaxes, by 0.03 eV for O (2%; 8 molecules; 0.05 eV in the final-state part alone) and 0.15 eV for Al (6%; 6 molecules; 0.09 eV in the final-state part alone). In tests on a few insulators and semiconductors, a line moved by 0.03 eV on average and 0.16 at most with the holes twice as far apart, at the same coverage (21 holes, in PBEsol); by 0.03 eV on average and 0.10 at most with a thicker slab (9 holes, in PBEsol); by 0.01 eV on average and 0.08 at most with a finer k-mesh (15 holes, in PBEsol); by 0.03 eV on average and 0.13 at most with a cutoff of 600 eV and exact projectors (9 holes, in r²SCAN). Between our thin slabs of one compound, the distance of the substrate's own lines from each other varies by up to about 0.4 eV (0.7 in SrTiO₃). No shift of a surface species from a free molecule was checked against measurements, and such a one also has the error of the face's vacuum level. The lines are for this coverage, and include the field of the species in the other cells. In three PBEsol tests outside metals, a quarter of the coverage moved a line by 0.14 to 0.37 eV, or 14 to 27% of the species' change to the vacuum level. A line also depends on its structure: bonds 0.02 Å shorter moved one molecule's Hf 4f by 0.22 eV.", "substrate": {"about": "Its own lines are of a hole on one atom near the clean slab's middle, which is only 5 Å under its outermost atoms, moved by their initial-state shifts to the mean of that element's atoms there.", "binding_energy_eV": {"Al 2p3/2": {"r²SCAN": 79.2, "HSE06": 79.16, "PBEsol": 78.93}, "O 1s": {"r²SCAN": 536.03, "HSE06": 535.99, "PBEsol": 536.04}}, "standard_deviation_of_those_atoms'_levels_in_r²SCAN_eV": {"Al": 0.38, "O": 0.44}, "electronic_permittivity_in_the_slab's_middle_in_r²SCAN": 2.8, "change_of_the_vacuum_level_from_the_clean_face's_in_r²SCAN_eV": 0.19}, "lines": [{"line": "O 1s", "atom": "O1", "which_is": "O, bonded to O and Al of the surface", "atoms_like_it_with_itself": 1, "bond_lengths_ang": {"surface O": [1.46], "surface Al": [1.83]}, "height_over_the_clean_face's_outermost_heavy_atom_ang": -0.6, "rerun": "So r²SCAN and HSE06 were run again from r²SCAN's own ground state, which stops sooner, with less of that transfer, and those are the values here. Where a transfer is real, the first value may be the better one. PBEsol's correction for the images takes the new dipole too. At first r²SCAN gave 537.18 eV.", "doubt": "Its energy was slow to settle, probably as electrons drifted into a level that the hole pulls down. So every functional's value may include some or all of that transfer, and a measured line may be split, or lie higher. ", "binding_energy_eV": {"r²SCAN": 537.33, "HSE06": 537.39, "PBEsol": 537.4}, "shifts": [{"from": "the substrate's own line", "eV": {"r²SCAN": 1.3, "HSE06": 1.39, "PBEsol": 1.36}, "initial-state_part_in_r²SCAN_eV": 0.68, "final-state_part_in_r²SCAN_eV": 0.62}, {"from": "free H2O's O bonded to 2 H", "eV": {"r²SCAN": -2.57, "HSE06": -2.51, "PBEsol": -2.5}, "initial-state_part_in_r²SCAN_eV": -0.01, "final-state_part_in_r²SCAN_eV": -2.56}], "in_r²SCAN": {"bader_charge_without_and_with_the_hole_e": [-0.77, -0.35], "species'_gain_of_bader_electrons_with_the_hole": 0.59, "correction_for_the_hole's_images_already_included_eV": 2.87}}, {"line": "Al 2p3/2", "atom": "Al2", "which_is": "surface Al bonded to 4 O, and to O of the species", "atoms_like_it_with_itself": 1, "bond_lengths_ang": {"O": [1.86, 1.87, 1.89, 1.95], "species O": [1.83]}, "height_over_the_clean_face's_outermost_heavy_atom_ang": -2.4, "binding_energy_eV": {"r²SCAN": 79.86, "HSE06": 79.85, "PBEsol": 79.57}, "shifts": [{"from": "the substrate's own line", "eV": {"r²SCAN": 0.66, "HSE06": 0.69, "PBEsol": 0.64}, "initial-state_part_in_r²SCAN_eV": 0.47, "final-state_part_in_r²SCAN_eV": 0.19}], "in_r²SCAN": {"bader_charge_without_and_with_the_hole_e": [2.5, 2.93], "correction_for_the_hole's_images_already_included_eV": 2.65}}, {"line": "O 1s", "atom": "O3", "which_is": "surface O bonded to H, and to O of the species", "atoms_like_it_with_itself": 1, "bond_lengths_ang": {"H": [0.97], "species O": [1.46]}, "hydrogen_bonds": ["accepted from O, 1.76 Å from the H"], "height_over_the_clean_face's_outermost_heavy_atom_ang": 0.2, "doubt": "Its energy was slow to settle, probably as electrons drifted into a level that the hole pulls down. So every functional's value may include some or all of that transfer, and a measured line may be split, or lie higher. ", "binding_energy_eV": {"r²SCAN": 538.82, "HSE06": 538.87, "PBEsol": 538.85}, "shifts": [{"from": "the substrate's own line", "eV": {"r²SCAN": 2.78, "HSE06": 2.88, "PBEsol": 2.81}, "initial-state_part_in_r²SCAN_eV": 2.1, "final-state_part_in_r²SCAN_eV": 0.68}], "in_r²SCAN": {"bader_charge_without_and_with_the_hole_e": [-0.69, -0.43], "correction_for_the_hole's_images_already_included_eV": 2.91}}], "agreement_of_the_functionals": {"shifts_whose_sign_they_agree_on": 4, "shifts_whose_sign_they_disagree_on": 0, "their_mean_span": "0.08 eV, or 4% of the shifts' mean size"}, "clean_face's_top_atoms'_binding_energies_in_r²SCAN_eV": ["O bonded to H and 2 Al, 1.3 Å deep: 537.32", "O bonded to H and 2 Al, 2.4 Å deep: 537.54", "Al bonded to 5 O, 1.4 Å deep: 79.40", "Al bonded to 5 O, 3.2 Å deep: 79.84", "O bonded to H and Al, 0.0 Å deep: 536.31", "O bonded to H and Al, 0.5 Å deep: 537.19", "O bonded to H and 3 Al, 2.9 Å deep: 537.35", "Al bonded to 6 O, 2.8 Å deep: 79.67", "O bonded to 3 Al, 2.8 Å deep: 535.97", "O bonded to 3 Al, 2.8 Å deep: 536.76", "Al bonded to 4 O, 3.0 Å deep: 79.31", "O bonded to 2 Al, 2.5 Å deep: 535.84"], "structure": {"about": "In Å, with z along the outward normal. The atoms with lines are numbered, and the rest of the species and the slab's nearest atoms follow.", "cell_ang": [[10.363, 0.0, 0.0], [-0.074, 10.699, 0.0], [0.0, 0.0, 22.0]], "atoms": ["O1 0.00 0.00 0.00", "Al2 -0.24 -0.32 -1.79", "O3 -0.94 -0.72 0.86", "H -0.41 -1.49 1.11", "H -2.06 -0.75 -0.50", "O -0.33 -0.13 -3.64", "O -2.05 -0.68 -1.48", "O 0.42 -2.09 -1.80", "H 0.72 1.53 -0.84", "O 0.81 1.32 -1.78", "O -2.19 1.55 -3.14", "Al -0.51 1.74 -4.00", "Al -0.80 -3.31 -2.37", "Al -1.08 -1.40 -4.61", "Al 2.06 -2.52 -2.36", "Al -3.46 -1.63 -2.23", "O -2.79 -1.24 -4.02", "O -0.59 -3.02 -4.11"]}, "run_times": ["the ground state of a slab in VASP, in PBEsol and then r²SCAN and then HSE06, with its answer to a field (112 atoms): 862 s on 16 vCPUs (Intel Xeon).", "a core hole of a slab in VASP, in PBEsol and then r²SCAN and then HSE06, 3 runs (112 atoms): 425 to 605 s each on 16 vCPUs (AMD EPYC, Intel Xeon).", "a core hole of a slab in VASP, in r²SCAN and then HSE06 (112 atoms): 321 s on 16 vCPUs (AMD EPYC)."]}